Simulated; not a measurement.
{"formula": "V2FeGe", "space_group": "Ama2", "property": "surface energy and work function", "of": {"face": "(0 0 1)", "terminations": ["Ge, with V at 0.84 Å beneath it as cut", "Fe, with V at 0.76 Å beneath it as cut"]}, "method": {"name": "r²SCAN on a slab", "program": "dft", "known_error": "In our r²SCAN tests on four faces of Fe and Ni, work functions were 0.25 to 1.0 eV too low, and Fe's mean surface energy matched measurement; other magnets' are untested."}, "notes": ["The slab was started in the crystal's magnetic order, and no other was tried at the face.", "The surface stress is rough: in our test on one face of a metal, it went from 0.8 to 1.9 N/m with the mesh and the thickness.", "The moments are sizes, for each element's outermost atoms, however deep those lie. Each is within a sphere whose radius is about 0.4 of its atom's shortest bond, so a change in that bond at the face changes the value by that alone.", "The cut breaks 19.5 Fe–Ge (2.59 to 2.61 Å), 19.5 V–Fe (2.38 to 2.93 Å), 19.5 V–Ge (2.61 Å) and 13.0 V–V (2.83 Å) bonds per nm², for the two new faces together.", "The slab's two sides differ, so its energy and stress are their means, and any pair of numbers is in the order of the terminations.", "The slab is bare and stoichiometric. A learned potential (PET-OMat) chose its cut and starting positions, from which r²SCAN relaxed it, with its middle held. A reconstruction may have been missed, and no other thickness was tried.", "The remaining notes are on the crystal's structure and ground state.", "r²SCAN puts the magnetic metals Cr, Fe and Co too low in energy beside many of their compounds, so one that has been made can seem unstable, most of all where that element is among its competing phases.", "r²SCAN can give a metal moments that are too large, or that the real one lacks, and can choose the wrong order."], "structure": {"cell": {"a": 4.634, "b": 6.624, "c": 6.631}, "sites": [["V", "4a", 0, 0, 0], ["V", "4b", 0.25, 0.1194, 0.3711], ["Fe", "4b", 0.25, 0.3725, 0.1153], ["Ge", "4b", 0.25, 0.2452, 0.7449]], "relaxed_in": "r²SCAN", "starting_structure": "a calculated one from the Materials Project", "slab": {"atoms": 32, "thickness_A": 13.3, "surface_cell": {"a": 4.63, "b": 6.62, "gamma": 90.0}}}, "values": {"mean_surface_energy_J_per_m2": 2.25, "work_function_eV": [4.6, 4.28], "mean_tensile_surface_stress_averaged_over_directions_N_per_m": 2.0, "outer_atoms_move_out_from_slab_middle_A": [{"Ge": -0.13}, {"Fe": 0.0}], "moment_within_spheres_of_topmost_atoms_μB": [{"Fe": 2.31}, {"Fe": 2.82}], "their_moment_within_spheres_in_the_crystal_μB": [{"Fe": 2.11}, {"Fe": 2.11}]}, "ground_state": {"method": "r²SCAN", "program": "dft", "energy_above_hull_meV_per_atom": 70, "magnetic_order": "antiferromagnetic"}, "notes_on_the_results": {"notes": ["Another cut of this face gives 2.5 J/m², as the mean of its two sides."]}, "run_times": {"this_property": ["The learned potential PET-OMat, first guess at the structure, which DFT may not use (16 atoms): 10 s on 4 vCPUs (AMD EPYC).", "The learned potential PET-OMat, screening and relaxations of candidate slabs, 3 runs (at most 96 atoms): from 46 s (1 face) to 3.1 min (15 faces) on 16 vCPUs (Intel Xeon), summing to 4.9 min.", "r²SCAN relaxation in a fixed cell, 6 runs (spin-polarised, cell with vacuum): from 3.6 min (32 atoms, 48 k-points, 5 steps) to 16 min (48 atoms, 36 k-points, 6 steps) on 16 vCPUs (Intel Xeon), summing to 53 min.", "r²SCAN single point, 10 runs (spin-polarised): from 53 s (32 atoms, 108 k-points, cell with vacuum) to 22 min (96 atoms, 36 k-points, cell with vacuum) on 16 vCPUs, summing to 58 min.", "Together these used 31 vCPU-hours.", "These runs were for 6 cuts of its faces together."]}}